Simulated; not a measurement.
{"formula": "MgPdPtZn", "space_group": "I-4m2", "property": "Bader charges", "method": {"name": "r²SCAN, with Bader's analysis of the density", "program": "our DFT code", "known_error": "In our tests on over 100 crystals, our DFT code's and VASP's mean charges of an element differed by 0.01 e in the median, and by about 0.3 e at most, in perchlorates, where our DFT code's match a calculation with all the electrons."}, "notes": ["A Bader charge is not an oxidation state: in a salt it's usually smaller, and in an alloy it also counts how the atoms share the space.", "Our own script averages the atoms' charges, and gives any maximum of the density on a bond between two like atoms of a non-metal or metalloid to those atoms.", "Electrons between the atoms, as in an electride, count as an atom's unless the density has a maximum there.", "The values leave out spin–orbit coupling."], "values": {"mean_charges_e": {"Mg": 1.62, "Pd": -0.71, "Pt": -1.34, "Zn": 0.43}, "mean_basin_volumes_Å3": {"Mg": 5.0, "Pd": 18.9, "Pt": 23.0, "Zn": 11.8}}, "structure": {"cell": {"a": 4.143, "c": 6.843}, "sites": [["Mg", "2a", 0, 0, 0], ["Pd", "2c", 0, 0.5, 0.25], ["Pt", "2d", 0, 0.5, 0.75], ["Zn", "2b", 0, 0, 0.5]], "relaxed_in": "r²SCAN", "starting_structure": "a calculated one from the Open Quantum Materials Database"}, "ground_state": {"method": "r²SCAN", "program": "our DFT code", "energy_above_hull_meV_per_atom": 19, "magnetic_order": "none"}, "run_times": {"this_property": ["Our DFT code, r²SCAN single point with Bader charges (4 atoms, 3,888 k-points): 21 s on 4 vCPUs (AMD EPYC)."]}}